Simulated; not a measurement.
{"guest": "Cl", "face": "NiAl(100)", "about": "Cl on the face and between the atoms under it. That bears on whether it gathers at the face of a growing film of NiAl, or is buried in it. The face was cut from the crystal with a = 2.88 Å, with Al outermost.", "coverage": "1 Cl atom in the cell, or 1.5 on each nm²", "method": "Plane-wave PAW DFT in VASP 6.6.1, with its usual datasets at 450 eV. rev-vdW-DF2 made the structures, from the proposals of the learned potential PET-MAD. RPBE, BEEF-vdW and r²SCAN+rVV10 are single points on those, with all lengths scaled to each one's own lattice. The face is an ideal one, in a small cell with no other defect, and energies are electronic unless they say otherwise. The slab is Al40Ni32, 11.5 Å thick with its lowest 24 atoms held, in a cell of 0.66 nm² by 25 Å. Its k-mesh is 3×3 for structures and 4×4 shifted for energies, which are extrapolated from a Gaussian smearing of 0.2 eV, and have a dipole correction. The slab's runs have no spin, and each state was tested for a magnet from one start in rev-vdW-DF2. Against rev-vdW-DF2's, lengths are +1.3% in RPBE, +0.7% in BEEF-vdW, -0.7% in r²SCAN+rVV10. A depth is measured from the surface that a ball of radius 4 Å traces as it rolls over the film's nuclei. An atom is on the face where that is negative, shallow down to 2.15 Å, and deep from there to 4.3 Å.", "search": "PET-MAD relaxed 47 starts of the atom, on the face and under it, and found 6 minima that leave the other atoms on their sites. DFT relaxed the lowest few of each zone. A zone's state is the lowest that ended there. Any structure in which whole planes of the film had slid was set aside, even if lower, since these values are for the unfaulted film. PET-MAD then tried 91 bands between near minima, and 48 pushes of the atom. A top is the highest saddle that DFT converged on the lowest route that was found between two states, and was followed down on both sides. A route may begin at any site on the face whose depth is less than −0.8 Å, since moves along the face are taken to be easier. A lower state or route may exist, and a hop this near the face needn't have the bulk's barrier. Last, as a test, each buried state with a film atom over 0.6 Å off its clean site was shaken at random, by about 0.08 Å an atom, and relaxed again. One such shake can miss an unstable state.", "known_errors": ["Our check against measurements, mostly quoted ones, had only lone atoms in pure metals, with no halogen and only two on a lattice site. It added the interstitials' zero-point energies. For the deepest H's energy against the enthalpy of solution in the bulk, in 14 cases (H), rev-vdW-DF2 was off by a mean 0.11 eV (24% of their mean size), and by 21% in the changes between them, which met our mark. The first figure is 42% in RPBE, 52% in BEEF-vdW and 23% in r²SCAN+rVV10. For the face's state against the deepest, beside the enthalpy of segregation, in 15 cases (C, S, Si and H), rev-vdW-DF2 was off by a mean 0.29 eV (23% of their mean size), and by 56% in the changes between them, which missed our mark. The first figure is 25% in RPBE, 25% in BEEF-vdW and 30% in r²SCAN+rVV10. Those on a lattice site were off by 0.70 eV (50%) and 0.75 eV (79%), against measurements that we had marked beforehand as weak.", "For the barriers against measured ones, most of which are of diffusion in the bulk and were set beside the inner hop's, in 15 cases (C, H, N and O), rev-vdW-DF2 was off by a mean 0.24 eV (18% of their mean size), and by 34% in the changes between them, which missed our mark. The first figure is 17% in RPBE, 19% in BEEF-vdW and 19% in r²SCAN+rVV10.", "In random samples, the differences between a case's states and tops moved by a mean 0.01 eV (1% of their mean size) and at most 0.10 eV, in 174 cases, with two more k-points each way in rev-vdW-DF2. Lone atoms' formation energies then moved by a mean 0.01 eV (1% of their mean size) and at most 0.14 eV, in 171 cases. The Bader charges' grid wasn't tested.", "Our DFT code, a second code with its own datasets, differed on the energies between states and tops by a mean 0.02 eV (1% of their mean size) and at most 0.14 eV, in 122 cases, and in r²SCAN+rVV10 by a mean 0.02 eV (1% of their mean size) and at most 0.15 eV, in 122 cases. It didn't repeat the formation energies.", "On lattice sites, a larger slab moved those differences in rev-vdW-DF2 by a mean 0.11 eV (13% of their mean size) and at most 0.53 eV, in 18 cases, and the formation energies by a mean 0.09 eV (5% of their mean size) and at most 0.59 eV, in 20 cases.", "Between the atoms, a larger slab moved those differences in rev-vdW-DF2 by a mean 0.08 eV (4% of their mean size) and at most 0.37 eV, in 9 cases, and the formation energies by a mean 0.05 eV (4% of their mean size) and at most 0.20 eV, in 9 cases.", "With three times the starts, on the same potential, 1 of 119 states and 1 of 15 tops were new or over 0.05 eV lower."], "states": {"on the face": {"formation_energy_eV": {"from": "HCl less ½ H2, in the gas", "rev-vdW-DF2": -2.05, "RPBE": -1.75, "BEEF-vdW": -2.04, "r²SCAN+rVV10": -2.16, "range": "0.41 eV, 21% of their mean size", "signs": "agree"}, "in_rev-vdW-DF2": {"depth_Å": -2.18, "height_over_the_clean_face's_outermost_atoms_Å": 2.33, "nearest_neighbours_Å": {"Al": [2.18]}, "bader_charge_e": -0.84, "largest_move_of_a_film_atom_Å": 0.16, "strain_energy_of_the_film_without_its_guests_on_the_structures_mesh_eV": 0.08, "wavenumbers_cm-1": "30 46 290", "it_and_its_neighbours_Å": "Cl 0.00 0.00 2.33; Al 0.00 0.00 0.16"}}, "shallow": "No minimum was found that leaves the other atoms on their sites. DFT's starts there ended 1 on the face and 1 with one of the film's atoms moved by over 1.5 Å. The lowest structure at that depth, with one of the film's atoms moved by over 1.5 Å, lies +4.41 eV from the state on the face, in rev-vdW-DF2 on the structures' mesh.", "deep": {"formation_energy_eV": {"from": "HCl less ½ H2, in the gas", "rev-vdW-DF2": 5.1, "RPBE": 5.62, "BEEF-vdW": 5.5, "r²SCAN+rVV10": 6.02, "range": "0.92 eV, 17% of their mean size", "signs": "agree"}, "energy_over_that_on_the_face_eV": {"rev-vdW-DF2": 7.15, "RPBE": 7.38, "BEEF-vdW": 7.54, "r²SCAN+rVV10": 8.17, "range": "1.02 eV, 13% of their mean size", "signs": "agree"}, "in_rev-vdW-DF2": {"depth_Å": 3.87, "height_over_the_clean_face's_outermost_atoms_Å": -3.85, "nearest_neighbours_Å": {"Ni": [2.13, 2.29], "Al": [2.28, 2.31]}, "bader_charge_e": -1.02, "largest_move_of_a_film_atom_Å": 1.39, "strain_energy_of_the_film_without_its_guests_on_the_structures_mesh_eV": 3.87, "wavenumbers_cm-1": "171 261 315", "it_and_its_neighbours_Å": "Cl 0.00 0.00 -3.85; Ni 2.11 -0.23 -3.64; Al -1.03 -0.21 -5.87; Ni -1.00 2.03 -4.16; Al -1.52 -0.08 -2.12"}}}, "barriers": {"from the face to the deep state": "Unknown, which doesn't show that it's high. The search hadn't ended after 170 DFT calculations."}, "doubts": ["Some of these results are doubtful; see the notes after them."], "notes_on_the_results": {"doubts": ["The clean slab may be a magnet, as its test with spin gave no usable energy.", "The deep state has one of the film's atoms 1.4 Å off its site, so its energy includes that rearrangement.", "The deep state isn't the lowest that was found. A structure with one of the film's atoms moved by over 1.5 Å lies 1.89 eV lower, in rev-vdW-DF2 on the structures' mesh, and such structures weren't sought for themselves."]}, "run_times": ["rev-vdW-DF2 single points on a crystal at several volumes in VASP (2 atoms): 381 s on 16 vCPUs (AMD EPYC).", "RPBE single points on a crystal at several volumes in VASP (2 atoms): 28 s on 16 vCPUs (AMD EPYC).", "BEEF-vdW single points on a crystal at several volumes in VASP (2 atoms): 385 s on 16 vCPUs (AMD EPYC).", "r²SCAN+rVV10 single points on a crystal at several volumes in VASP (2 atoms): 86 s on 16 vCPUs (AMD EPYC).", "a search with the learned potential PET-MAD, 4 runs (72 to 73 atoms): 48 to 5,850 s each on 16 vCPUs (AMD EPYC, Intel Xeon).", "rev-vdW-DF2 relaxation of a slab in VASP, with the learned potential PET-MAD choosing the steps, 12 runs (72 to 73 atoms): 293 to 3,412 s each on 16 vCPUs (AMD EPYC, Intel Xeon).", "rev-vdW-DF2 single point on a slab in VASP, with Bader's charges by critic2, 4 runs (72 to 73 atoms): 444 to 642 s each on 16 vCPUs (AMD EPYC, Intel Xeon).", "RPBE, BEEF-vdW and r²SCAN+rVV10 single points on a slab in VASP, 3 runs (72 to 73 atoms): 1,681 to 2,121 s each on 16 vCPUs (Intel Xeon).", "rev-vdW-DF2 test for spin in VASP (72 atoms): 5,121 s on 16 vCPUs (AMD EPYC).", "rev-vdW-DF2 test for spin, force constants of a guest, and single point without it in VASP, 2 runs (73 atoms): 5,498 to 5,972 s each on 16 vCPUs (AMD EPYC, Intel Xeon).", "rev-vdW-DF2 search for a saddle in VASP, with the learned potential PET-MAD choosing the steps, 2 runs (73 atoms): 916 to 1,649 s each on 16 vCPUs (AMD EPYC, Intel Xeon).", "rev-vdW-DF2 relaxations from a saddle's two sides in VASP, with the learned potential PET-MAD choosing the steps, 2 runs (73 atoms): 4,736 to 5,144 s each on 16 vCPUs (AMD EPYC).", "rev-vdW-DF2 band between two minima in VASP, with the learned potential PET-MAD choosing the steps, 2 runs (73 atoms): 19,477 to 20,864 s each on 32 vCPUs (AMD EPYC, Intel Xeon).", "rev-vdW-DF2 relaxation of a molecule, and its single points in four functionals, in VASP, 2 runs (2 atoms): 132 to 182 s each on 16 vCPUs (AMD EPYC)."]}